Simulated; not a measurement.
{"formula": "CaSiO3", "space_group": "P-1", "property": "point defect", "of": {"defect": "C on O's site", "site": ["O", "2i", 0.2724, 0.3208, 0.2801]}, "method": {"name": "HSE06 supercell at one k-point, with the atoms held where r²SCAN left them after a search in PBEsol, and corrected for its size", "program": "VASP 6.6.1, with our DFT code for the band gap and the permittivities, and pydefect 0.10.1 for the correction", "known_error": "Only two deep acceptors' levels were checked, which were 0.06 and 0.13 eV deeper than measured."}, "notes": ["The remaining notes are on the crystal's structure and ground state.", "The gap in r²SCAN is typically 20 to 30% too narrow, by our tests."], "caution": "Some of these results are doubtful; see the notes after them.", "values": {"host_band_gap_eV": 6.66, "stable_charges": null, "transition_levels": [{"charges": "+4/+3", "above_valence_band_eV": 1.05, "below_conduction_band_eV": 5.62}, {"charges": "+3/+1", "above_valence_band_eV": null, "below_conduction_band_eV": null}, {"charges": "+1/0", "above_valence_band_eV": 2.94, "below_conduction_band_eV": 3.72}, {"charges": "0/-1", "above_valence_band_eV": 3.86, "below_conduction_band_eV": 2.81}, {"charges": "-1/-2", "above_valence_band_eV": 5.18, "below_conduction_band_eV": 1.48}]}, "structure": {"cell": {"a": 7.075, "b": 7.32, "c": 7.925, "alpha": 103.42, "beta": 95.33, "gamma": 90.05}, "sites": [["Ca", "2i", 0.0289, 0.2509, 0.0054], ["Ca", "2i", 0.2602, 0.9235, 0.6996], ["Ca", "2i", 0.2633, 0.4293, 0.7039], ["Si", "2i", 0.2302, 0.5462, 0.3152], ["Si", "2i", 0.2308, 0.1119, 0.3149], ["Si", "2i", 0.4434, 0.7763, 0.103], ["O", "2i", 0.0346, 0.5634, 0.1983], ["O", "2i", 0.0357, 0.036, 0.1963], ["O", "2i", 0.2348, 0.1266, 0.5183], ["O", "2i", 0.2358, 0.6328, 0.5199], ["O", "2i", 0.2724, 0.3208, 0.2801], ["O", "2i", 0.2998, 0.731, 0.9288], ["O", "2i", 0.3298, 0.2267, 0.9021], ["O", "2i", 0.4063, 0.6293, 0.2296], ["O", "2i", 0.4075, 0.9877, 0.2273]], "relaxed_in": "r²SCAN", "starting_structure": "a measured one from the Crystallography Open Database"}, "ground_state": {"method": "r²SCAN", "program": "our DFT code", "energy_above_hull_meV_per_atom": 0, "magnetic_order": "none"}, "notes_on_the_results": {"notes": ["Charges from +4 to −2 were calculated, in a supercell of 60 atoms whose images lie 9.5 Å apart. There, at one mean-value k-point, away from Γ, VASP relaxed 24 defect structures with PBEsol, and then, with r²SCAN, the best at each charge that the defect held. A relaxation stops, often at its first step in the second functional, once it is predicted to gain under 4 meV more in the first or 8 meV in the second, and that gain is counted. One that runs out of steps may have up to 50 meV left. The size correction (after Kumagai and Oba) uses a static permittivity of 6.8 to 7.3 by axis. Of three sites it is on the one that is lowest at a charge of −2, by 1.28 and 1.55 eV in PBEsol. Its other charges were started only there, and on another site its levels may differ. Of the nine sites that O has, only three were calculated.", "VASP then ran HSE06 on seven of the defect's structures and on the perfect cell, with the atoms held. Those are the states that were stable in r²SCAN or might become so, and the hybrid hasn't tested any other charge. The valence-band top is the perfect cell's highest level, moved by r²SCAN's step from its k-point to the true top, and the gap of 6.7 eV is HSE06's by our DFT code.", "The study in r²SCAN has these doubts. The closed shell at a charge of +2 came out unstable beside a stable open one, from whose structure it wasn't started. So a lower form or spin of it may have been missed, and its energy and levels aren't settled. The hybrid ran only on its structures, so a level beside a charge of +2 isn't settled here either.", "As the Fermi level rises through the gap, the defect's charge seems to go from +4 to +3, then +1, then 0, then −1, then −2. (+4/+3) lies 1.05 eV above the valence-band top and 5.62 eV below the conduction-band bottom. (+3/+1) isn't settled, and came out 1.65 eV above the valence-band top and 5.01 eV below the conduction-band bottom. It takes more than one electron at once (negative U), and there the charge +2 lies 0.30 eV higher. (+1/0) lies 2.94 eV above the valence-band top and 3.72 eV below the conduction-band bottom. (0/−1) lies 3.86 eV above the valence-band top and 2.81 eV below the conduction-band bottom. (−1/−2) lies 5.18 eV above the valence-band top and 1.48 eV below the conduction-band bottom.", "Counting from the valence-band top, the study from r²SCAN's energies, in the same gap, has (+4/+3) at 0.95 eV; (+3/+1) at 1.48 eV; (+1/0) at 2.75 eV; (0/−1) at 3.80 eV; (−1/−2) at 5.21 eV. Not all of that study's levels are settled.", "At a charge of −2, it has 2 Si at 1.73 Å, where O had 2 Si at 1.64 Å, and lies 0.5 Å off the site. At a charge of −1, with one unpaired electron and 71% of the atoms' spin on one C, it has 2 Si at 1.78 Å, where O had 2 Si at 1.64 Å, and lies 0.5 Å off the site. At a charge of 0, with two unpaired electrons and 73% of the atoms' spin on one C, it has 2 Si at 1.80 Å, where O had 2 Si at 1.64 Å. At a charge of +1, with one unpaired electron and 70% of the atoms' spin on one C, it has 1 O at 1.46 Å, where O had 2 Si at 1.64 Å (of which 2 Si are now 1.86 Å away), and lies 0.8 Å off the site, and one O atom has moved 0.8 Å towards the defect's site. At a charge of +3, with one unpaired electron and 65% of the atoms' spin on one C, it has 2 O at 1.38 Å, where O had 2 Si at 1.64 Å (of which 2 Si are now 1.88 to 2.41 Å away), and lies 1.4 Å off the site, and one O atom has moved 1.8 Å towards the defect's site.", "At a charge of +4 and +2 at least one starting structure didn't settle, or rearranged the whole cell, and is left out.", "No charge more positive than +4 was calculated, though it may reach one, so a level may be missing. Each charge's spin was chosen at a k-point that splits degenerate levels, and in PBEsol unless another came close there, so a higher one may be the true one. Only the nearest neighbours are listed, so longer bonds may be left out.", "In the study in r²SCAN, the last hole at a charge of +4 is bound hardly more deeply, if at all, than one that traps itself in the perfect crystal, which gains 1.13 eV with its self-interaction avoided. So it may belong or pass to the host, and that charge may not be stable. HSE06 often makes so wide a gap too narrow, by a few tenths of an eV or, in the widest, by over 2 eV, so levels may lie further from one edge or both than is given, and one just inside the true gap may be missed."]}, "run_times": {"this_property": ["Our DFT code, r²SCAN single point (30 atoms, 24 k-points): 17 s on 4 vCPUs (AMD EPYC).", "Our DFT code, HSE06 single point with band energies (30 atoms, 18 k-points, bands at 1 k-point): 2.3 min on 16 vCPUs (AMD EPYC).", "Our DFT code, r²SCAN single point with band energies (30 atoms, 48 k-points, bands at 4 k-points): 10 s on 16 vCPUs (AMD EPYC).", "Our DFT code, r²SCAN DFPT Γ-point phonons, permittivity and Born charges with their ground state (30 atoms, 24 k-points, further k-points of its own for the field's response): 79 s on 16 vCPUs (Intel Xeon).", "pydefect, finite-size charge corrections, 32 runs: 2 to 6 s each on 4 vCPUs, summing to 75 s.", "Its runs, timed or not, include those on the perfect crystal, and the semilocal search for the defect's structures."]}}